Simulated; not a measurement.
{"formula": "BaAg2SiSe4", "space_group": "I222", "property": "Bader charges", "method": {"name": "r²SCAN+rVV10, with Bader's analysis of the density", "program": "our DFT code", "known_error": "In our tests on over 100 crystals, our DFT code's and VASP's mean charges of an element differed by 0.01 e in the median, and by about 0.3 e at most, in perchlorates, where our DFT code's match a calculation with all the electrons."}, "notes": ["A Bader charge is not an oxidation state: in a salt it's usually smaller, and in an alloy it also counts how the atoms share the space.", "Our own script averages the atoms' charges, and gives any maximum of the density on a bond between two like atoms of a non-metal or metalloid to those atoms.", "The remaining notes are on the crystal's structure and ground state.", "r²SCAN+rVV10 puts Cu's and Ag's filled d levels too high, so such a compound's gap is typically 0.6 to 1.1 eV too narrow, and can close."], "structure": {"cell": {"a": 7.004, "b": 7.204, "c": 8.172}, "sites": [["Ag", "4i", 0, 0, 0.3116], ["Ba", "2b", 0.5, 0, 0], ["Si", "2d", 0, 0.5, 0], ["Se", "8k", 0.1869, 0.3115, 0.8436]], "relaxed_in": "r²SCAN+rVV10", "starting_structure": "a calculated one, made by putting other elements into a structure from the Materials Project or the Crystallography Open Database and relaxing it with the learned potential PET-OMat"}, "values": {"mean_charges_e": {"Ag": 0.3, "Ba": 1.49, "Si": 2.23, "Se": -1.08}, "mean_basin_volumes_Å3": {"Ag": 22.1, "Ba": 27.0, "Si": 8.2, "Se": 31.7}}, "ground_state": {"method": "r²SCAN+rVV10", "program": "our DFT code", "energy_above_hull_meV_per_atom": 0, "magnetic_order": "none"}, "run_times": {"this_property": ["Our DFT code, r²SCAN+rVV10 single point with Bader charges (8 atoms, 192 k-points): 26 s on 4 vCPUs (AMD EPYC)."]}}